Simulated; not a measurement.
{"formula": "SrSn3Cl8", "space_group": "Pm-3m", "property": "electric field gradients and quadrupole couplings", "method": {"name": "r²SCAN+rVV10", "program": "dft", "known_error": "In our tests on 74 crystals, 83 quadrupole couplings of various elements lay typically 10% from the measured ones, and within 25% four times in five, though small ones can be far off."}, "notes": ["The gradients are for atoms at rest. Vzz is the tensor's principal value of largest size. A coupling is the size of eQVzz/h, for the isotope's tabulated quadrupole moment Q (Stone, IAEA, INDC(NDS)-0833, 2021).", "Spin–orbit coupling is left out, which can move the gradients at and beside Sn. In our tests it moved some heavy elements' by next to nothing, and Bi's in Bi₂Se₃ by over half.", "The remaining notes are on the crystal's structure and ground state.", "The gap of a halide in r²SCAN+rVV10 is typically 25 to 35% too narrow, by our tests."], "caution": "The crystal's structure or ground state is in some doubt; see the notes after the results.", "values": {"sites": {"Sr": {"Vzz_1e21_V_per_m2": 0.0}, "Sn": {"Vzz_1e21_V_per_m2": -0.173, "asymmetry": 0.0}, "Cl": {"Vzz_1e21_V_per_m2": -2.64, "asymmetry": 0.0, "Vzz_axis": "along ⟨111⟩ (towards a neighbouring Sr)", "isotope": "35Cl", "quadrupole_coupling_size_MHz": 5.22, "highest_NQR_line_MHz": 2.61}}}, "structure": {"cell": {"a": 6.886}, "sites": [["Sr", "1a", 0, 0, 0], ["Sn", "3c", 0, 0.5, 0.5], ["Cl", "8g", 0.251, 0.251, 0.251]], "relaxed_in": "r²SCAN+rVV10", "starting_structure": "a calculated one from the Alexandria database"}, "ground_state": {"method": "r²SCAN+rVV10", "program": "dft", "energy_above_hull_meV_per_atom": 59, "magnetic_order": "none"}, "notes_on_the_results": {"notes": ["Among the atoms of Cl, Vzz lies along 4 different directions.", "By Löwdin's projections, Cl's p orbital along the axis of Vzz holds 1.86 electrons, and the two across it 1.80 each on average. These counts move charge from anions to cations, so they compare only between sites with like neighbours, and to about 0.03 electron. In our tests an imbalance of under 0.2 electron followed the gradient poorly.", "The remaining notes are on the crystal's structure and ground state.", "The crystal's relaxation began in space group R-3m with 12 atoms in the primitive cell, and ended within 0.03 Å of the higher symmetry of space group Pm-3m.", "The crystal's strongest bonds, judged by their lengths, formed layers before its relaxation, and now form a three-dimensional network."]}, "run_times": {"this_property": ["r²SCAN+rVV10 single point with electric field gradients (12 atoms, 128 k-points): 11 s on 4 vCPUs (Intel Xeon).", "r²SCAN+rVV10 single point (12 atoms, 128 k-points): 13 s on 4 vCPUs (Intel Xeon).", "Together these used 96 vCPU-seconds."]}}